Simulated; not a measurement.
{"formula": "Cu2InGaO4", "space_group": "P-3m1", "property": "point defect", "of": {"defect": "Ga on In's site"}, "method": {"name": "r²SCAN supercell at one k-point, searched from several starting structures in PBEsol, relaxed in VASP, given its energies by single points in our DFT code, corrected for its size, and set against HSE06's band edges", "program": "VASP 6.6.1 for the supercells' structures, with our DFT code for their energies, our DFT code for the band edges and the permittivity, and pydefect 0.10.1 for the correction", "known_error": "This sort of defect wasn't checked systematically, but donors' levels deeper than 0.1 eV were 0.4 eV from measured ones on average, and anion vacancies' 0.6 eV; formation energies were 0.5 eV off for Schottky and Frenkel pairs, nearly all in halides, and a like calculation of neutral oxygen vacancies was 0.8 eV off. All those tests but the oxygen vacancies' had VASP's energies for the supercells, and not our DFT code's. The cells weren't relaxed again in our DFT code, which would usually change the energies only slightly."}, "notes": ["Charges from +2 to −2 were calculated, in a supercell of 96 atoms whose images lie 10.9 Å apart. There, at one mean-value k-point, away from Γ, VASP relaxed 14 defect structures with PBEsol, and then, with r²SCAN, the best at each charge that the defect held. A relaxation stops, often at its first step in the second functional, once it is predicted to gain under 4 meV more in the first or 8 meV in the second, and that gain is counted. One that runs out of steps may have up to 50 meV left. The size correction (after Kumagai and Oba) uses a static permittivity of 6.7 to 11.0 by axis.", "An electron that might trap itself beside it wasn't sought. Only the nearest neighbours are listed, so longer bonds may be left out.", "The remaining notes are on the crystal's structure and ground state.", "r²SCAN binds monovalent Cu in oxides too weakly against divalent Cu and the metal, by about 0.1 eV for each Cu atom in our test against measurement. So it makes Cu₂O unstable against CuO and Cu, though the real one is stable.", "r²SCAN puts Cu's and Ag's filled d levels too high, so such a compound's gap is typically 0.8 to 1.5 eV too narrow, and can close."], "caution": "Some of these results are doubtful; see the notes after them.", "structure": {"cell": {"a": 3.132, "c": 11.548}, "sites": [["Cu", "2d", "1/3", "2/3", 0.2584], ["In", "1a", 0, 0, 0], ["Ga", "1b", 0, 0, 0.5], ["O", "2d", "1/3", "2/3", 0.0992], ["O", "2d", "1/3", "2/3", 0.4177]], "relaxed_in": "r²SCAN", "starting_structure": "a calculated one from the Open Quantum Materials Database"}, "values": {"host_band_gap_eV": 1.86, "stable_charges": [0], "transition_levels": [], "formation_energy_with_fermi_level_at_valence_band_top_eV": {"0": -0.48}, "formation_energy_with_fermi_level_in_mid_gap_eV": -0.48, "growth_for_these_energies": {"favours_the_defect": "most", "chemical_potentials_from_elements_at_0_K_eV": {"Ga": -2.95, "In": -2.31}, "in_equilibrium_with": ["the phases into which the crystal would decompose, in its place", "elemental Cu", "solid CuO from the Materials Project", "solid In₂O₃ from the Materials Project", "solid CuGaO₂ from the Materials Project"]}}, "ground_state": {"method": "r²SCAN", "program": "our DFT code", "energy_above_hull_meV_per_atom": 66, "magnetic_order": "none"}, "notes_on_the_results": {"notes": ["Its formation energy is below zero at every Fermi level, so either the crystal takes up this defect in bulk, or a competing phase that would limit it isn't listed.", "Aligned by the mean electrostatic potential, HSE06's valence-band top lies 0.80 eV below r²SCAN's, and its conduction-band bottom 0.24 eV above r²SCAN's, whose gap is 0.83 eV with the supercell's settings. Unless it is said below, a deep level stays put while those edges move, so its depth changes by that edge's shift.", "The formation energies and levels are from single points in our DFT code with r²SCAN, at the same k-point, on the structures that VASP relaxed: the perfect cell's and the defect's at a charge of 0. The elements' energies are our DFT code's too, as the chemical potentials are. The structures, the spins and the orbitals that decide which states count are VASP's. So are r²SCAN's own gap and band edges above.", "The defect is neutral at every Fermi level, with no level in the gap.", "At a charge of 0, it has 6 O at 1.99 Å, where In had 6 O at 2.14 Å.", "These energies put the crystal 66 meV per atom above its competing phases of other formulas, so it is taken as level with them, which narrows the chemical potentials' range or fixes them.", "O₂ is taken as no richer than at 1000 K and 1 bar, and all else is at 0 K. No growth is in equilibrium with so unstable a crystal. Its own atoms' chemical potentials are on average 0.07 eV higher than those that are used, and one element's may be many times that, which would shift the formation energies, but not the levels."]}, "run_times": {"this_property": ["Our DFT code, r²SCAN single point, 3 runs: from 7 s (8 atoms, 144 k-points) to 2.3 min (96 atoms, 1 k-point) on 4 vCPUs (Intel Xeon), summing to 3.0 min.", "Our DFT code, HSE06 single point with band energies (8 atoms, 225 k-points, bands at 3 k-points): 48 s on 16 vCPUs (AMD EPYC).", "Our DFT code, r²SCAN single point with band energies (8 atoms, 225 k-points, bands at 4 k-points): 7 s on 4 vCPUs (AMD EPYC).", "Our DFT code, r²SCAN DFPT Γ-point phonons, permittivity and Born charges with their ground state (8 atoms, 225 k-points, further k-points of its own for the field's response): 33 s on 16 vCPUs (AMD EPYC).", "pydefect, finite-size charge corrections, 13 runs: 2 to 4 s each on 4 vCPUs, summing to 32 s.", "Its runs, timed or not, include those on the perfect crystal, and any on an element, but not those behind its hull of competing phases."]}}